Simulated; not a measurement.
{"formula": "GdAgSeS", "space_group": "P2_1", "property": "altermagnetism and spin splitting", "method": {"name": "r²SCAN", "program": "dft", "known_error": "Its classing of a given order agreed with a second analysis for all 137 antiferromagnets in our tests, so it is as sure as the calculated order and structure."}, "notes": ["These values belong to the calculated collinear order, which may well not be the real one, and another order would have others.", "The remaining notes are on the crystal's structure and ground state.", "The gap in r²SCAN is typically 20 to 30% too narrow, by our tests.", "r²SCAN can choose the wrong magnetic order, or give one to a crystal that really has none."], "structure": {"cell": {"a": 4.237, "b": 6.705, "c": 6.702, "beta": 91.21}, "sites": [["Ag", "2a", 0.0014, 0, 0.2511], ["Gd", "2a", 0.2296, 0.5073, 0.2651], ["Se", "2a", 0.2749, 0.8026, 0.9506], ["S", "2a", 0.2565, 0.2054, 0.5491]], "relaxed_in": "r²SCAN", "starting_structure": "a calculated one from the Open Quantum Materials Database"}, "values": {"is_altermagnet": false, "largest_spin_moment_within_a_sphere_μB": 6.96, "best_other_order_less_best_altermagnet_meV_per_magnetic_atom": -1.3}, "ground_state": {"method": "r²SCAN", "program": "dft", "energy_above_hull_meV_per_atom": 17, "magnetic_order": "antiferromagnetic"}, "notes_on_the_results": {"notes": ["In the calculated order, spins are opposed in all of the Gd–Gd pairs at 4.24 Å and in all at 5.02 Å. The real crystal's pattern can be another.", "It isn't an altermagnet, since a translation takes one spin's atoms to the other's, which makes the two spins' bands the same at every k-point. Of the orders that were searched, the best altermagnet lies 1.3 meV per Gd higher. That compares the best order of each sort on the structure and k-points of the search's rougher runs, and so leaves out what each gains by relaxing."]}}